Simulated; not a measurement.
{"material": "CuPd(110) on C(111) (diamond structure)", "family": "metal films on covalent crystals", "design": {"metal": "CuPd(110)", "substrate": "diamond(111)"}, "interface": "CuPd(110) on C(111) (diamond structure)", "metal_structure": "caesium chloride", "model": "A clean film on a clean face, at 0 K. It is strained to a common cell with at least six of its atoms to a layer, and never to a smaller one or a multiple of that, even where the two lattices match, so it usually meets the face at many different sites. The work of adhesion is the work to part them, or twice the metal's surface energy if that is less. The contact angle follows from it by the Young–Dupré equation.", "method": "r²SCAN+rVV10 with PAW at 450 eV, in the DFT code. The learned potential PET-MAD searched for the face's reconstruction and the film's placing, and DFT relaxed the lowest that it found, with the ceramic's lower half held and the film's outer layers rigid. There is no dipole correction. The ceramic's surface energy is for a slab 32 Å thick, with four times the layers of the one under the film and all its atoms free, by r²SCAN+rVV10, with its own PAW datasets and a smooth cutoff centred on 450 eV, with a dipole correction and 0.05 eV of smearing. A slab half as thick gives the same within 1%. Each material's crystal, the ceramic's surface energy, the metal's and an insulator's band edges were calculated once beforehand, and aren't among this design's timed runs. The crystals and edges are from the DFT code, and a surface energy whose method isn't given above is from the DFT code.", "check_against_measurements": {"summary": "This method failed its check. The work of adhesion was compared with published wetting, mostly read at second hand. Nearly all is of liquid drops, whose works were divided by 0.78, the median ratio of the liquids' measured tensions to the calculated surface energies. On 27 pairs, changes were 0.65 J/m² off, where 0.45 was allowed and predicting none gives 0.61, and the values were 0.7 J/m² too high on average, perhaps because the measured faces were oxidised. Changes of metal on one crystal were 0.44 off, against 0.70, and changes of crystal 0.92, against 0.36. The angle was not scored, and the height and the barrier are unchecked. Only six of the listed crystals were compared, and no film of Sb, Bi or a compound.", "properties": {}}, "known_limit": "The work to part is the strained film's, while the metal's surface energy is the unstrained one. The contact angle, the cap on the work of adhesion and any interface energy therefore mix the two, and may be biased where the strain changes the film's area by over 5%, as it does in this cell. The size of that bias wasn't calculated.", "warnings": ["The film is perfectly ordered, and none of its elements is let gather at a face. Its contact angle is only formal."], "caution": "Some of these results are doubtful; see the notes after them.", "work_of_adhesion_J_per_m2": 1.93, "work_to_part_J_per_m2": 1.93, "work_to_part_before_sides_relax_J_per_m2": 2.23, "work_to_part_by_PET_MAD_J_per_m2": 1.3, "given_back_as_sides_relax_J_per_m2": {"film": 0.08, "ceramic": 0.22}, "contact_angle_degrees": 90, "metal_surface_energy_J_per_m2": 1.95, "ceramic_surface_energy_mean_of_both_faces_J_per_m2": 4.15, "first_layer_above_highest_ceramic_atom_angstrom": 2.11, "first_layer_to_nearest_ceramic_atom": {"Cu–C": {"least_angstrom": 2.87, "mean_angstrom": 2.91, "film_atoms": 5, "film_atoms_near_the_least": 5, "near_means_within_angstrom": 0.35}, "Pd–C": {"least_angstrom": 2.09, "mean_angstrom": 2.11, "film_atoms": 5, "film_atoms_near_the_least": 5, "near_means_within_angstrom": 0.35}}, "in_the_top_angstrom_of_a_cell_of_the_bare_face": "4 C", "area_angstrom2": 65.8, "film_principal_strains": [0.0389, 0.0179], "angle_as_laid_between_film_shortest_in_plane_bond_and_face_shortest_repeat_degrees": 55.3, "k_mesh": [6, 2, 1], "electron_barrier_with_HSE06_edges_eV": 3.63, "ceramic_HSE06_gap_on_its_mesh_eV": 5.34, "barrier_range_over_the_middle_atoms_eV": 0.27, "barrier_definition": "The bulk's HSE06 conduction edge, lined up on the electrostatic potential at the slab's middle atoms, less the slab's r²SCAN+rVV10 Fermi level. The range is the span of those atoms' line-ups. That span is between single sites of a thin, relaxed slab, and isn't the mean's error. In 173 test designs the innermost atoms alone moved the mean by at most about 0.25 eV.", "bulk_HSE06_and_r2SCAN_edges_seconds_on_16_CPUs": 7, "crystals": ["CuPd is indexed in Pm-3m, with a = 2.966 Å, as DFT relaxed it. It started from the Crystallography Open Database's entry 9008813, which PET-MAD relaxed first."], "structure_relaxed_by_PET_MAD": {"cell_angstrom": [[3.774, -2.179, 0.0], [7.548, 13.073, 0.0], [0.0, 0.0, 26.566]], "elements": ["C", "C", "C", "C", "C", "C", "C", "C", "C", "C", "C", "C", "C", "C", "C", "C", "C", "C", "C", "C", "C", "C", "C", "C", "C", "C", "C", "C", "C", "C", "C", "C", "C", "C", "C", "C", "C", "C", "C", "C", "C", "C", "C", "C", "C", "C", "C", "C", "C", "C", "C", "C", "C", "C", "C", "C", "C", "C", "C", "C", "C", "C", "C", "C", "C", "C", "C", "C", "C", "C", "C", "C", "C", "C", "C", "C", "C", "C", "C", "C", "C", "C", "C", "C", "C", "C", "C", "C", "C", "C", "C", "C", "C", "C", "C", "C", "Pd", "Pd", "Pd", "Pd", "Pd", "Cu", "Cu", "Cu", "Cu", "Cu", "Pd", "Pd", "Pd", "Pd", "Pd", "Cu", "Cu", "Cu", "Cu", "Cu", "Pd", "Pd", "Pd", "Pd", "Pd", "Cu", "Cu", "Cu", "Cu", "Cu", "Pd", "Pd", "Pd", "Pd", "Pd", "Cu", "Cu", "Cu", "Cu", "Cu"], "positions_angstrom": [[3.088, 1.123, 5.502], [4.346, 3.302, 5.502], [5.604, 5.48, 5.502], [6.862, 7.659, 5.502], [8.12, 9.838, 5.502], [1.83, -1.056, 5.502], [1.926, 3.247, 6.195], [3.184, 5.425, 6.195], [4.442, 7.604, 6.195], [5.7, 9.783, 6.195], [6.958, 11.962, 6.195], [0.668, 1.068, 6.195], [1.863, 0.378, 5.5], [3.121, 2.557, 5.5], [4.379, 4.736, 5.5], [5.637, 6.915, 5.5], [6.895, 9.094, 5.5], [8.153, 11.272, 5.5], [4.274, 0.439, 6.2], [5.532, 2.618, 6.2], [6.79, 4.796, 6.2], [8.048, 6.975, 6.2], [9.306, 9.154, 6.2], [3.016, -1.74, 6.2], [1.195, 0.762, 7.734], [2.453, 2.941, 7.734], [3.711, 5.12, 7.734], [4.969, 7.299, 7.734], [6.227, 9.478, 7.734], [7.485, 11.657, 7.734], [3.811, 0.705, 7.754], [5.069, 2.884, 7.754], [6.327, 5.063, 7.754], [7.585, 7.242, 7.754], [8.843, 9.421, 7.754], [2.553, -1.474, 7.754], [0.0, 0.0, 8.259], [1.258, 2.179, 8.259], [2.516, 4.358, 8.259], [3.774, 6.537, 8.259], [5.032, 8.715, 8.259], [6.29, 10.894, 8.259], [2.516, 0.0, 8.259], [3.774, 2.179, 8.259], [5.032, 4.358, 8.259], [6.29, 6.537, 8.259], [7.548, 8.715, 8.259], [8.806, 10.894, 8.259], [-0.006, 0.004, 9.909], [1.255, 2.181, 9.915], [2.516, 4.358, 9.912], [3.774, 6.537, 9.912], [5.029, 8.718, 9.915], [6.283, 10.898, 9.909], [2.508, 0.006, 9.745], [3.768, 2.182, 9.744], [5.027, 4.361, 9.742], [6.285, 6.541, 9.744], [7.539, 8.72, 9.745], [8.795, 10.901, 9.742], [2.567, 1.424, 10.319], [3.829, 3.6, 10.313], [5.087, 5.778, 10.313], [6.34, 7.959, 10.319], [7.594, 10.14, 10.312], [1.306, -0.752, 10.312], [4.985, 1.48, 10.343], [6.247, 3.657, 10.335], [7.502, 5.838, 10.343], [8.756, 8.02, 10.343], [10.01, 10.199, 10.335], [3.723, -0.697, 10.343], [1.912, 1.794, 12.657], [3.168, 3.987, 12.618], [4.422, 6.158, 12.618], [5.692, 8.342, 12.656], [6.957, 10.522, 12.619], [0.655, -0.391, 12.62], [4.499, 1.761, 11.862], [5.752, 3.942, 11.856], [7.015, 6.118, 11.861], [8.276, 8.296, 11.858], [9.532, 10.475, 11.847], [3.243, -0.42, 11.858], [0.633, 1.087, 12.641], [1.891, 3.281, 12.644], [3.145, 5.448, 12.587], [4.395, 7.617, 12.644], [5.666, 9.803, 12.64], [6.926, 11.98, 12.598], [3.072, 1.132, 11.856], [4.33, 3.311, 11.845], [5.588, 5.49, 11.845], [6.846, 7.669, 11.855], [8.109, 9.846, 11.851], [1.818, -1.05, 11.851], [11.118, 9.567, 14.676], [12.595, 12.198, 14.713], [14.043, 14.804, 14.708], [15.588, 17.483, 14.707], [17.122, 20.043, 14.713], [9.983, 11.966, 14.935], [11.452, 14.586, 14.922], [12.947, 17.222, 14.92], [14.481, 19.836, 14.925], [16.015, 22.42, 14.935], [8.894, 10.847, 16.932], [10.406, 13.459, 16.939], [11.923, 16.071, 16.931], [13.431, 18.686, 16.932], [14.936, 21.306, 16.939], [11.538, 11.057, 16.836], [13.049, 13.674, 16.853], [14.569, 16.285, 16.83], [16.07, 18.908, 16.853], [17.582, 21.526, 16.836], [10.844, 9.722, 18.969], [12.354, 12.337, 18.969], [13.863, 14.951, 18.969], [15.373, 17.566, 18.969], [16.882, 20.181, 18.969], [9.712, 12.119, 18.969], [11.221, 14.733, 18.969], [12.731, 17.348, 18.969], [14.24, 19.963, 18.969], [15.75, 22.577, 18.969], [8.957, 10.812, 21.066], [10.467, 13.426, 21.066], [11.976, 16.041, 21.066], [13.486, 18.655, 21.066], [14.995, 21.27, 21.066], [11.599, 11.029, 21.066], [13.108, 13.644, 21.066], [14.618, 16.259, 21.066], [16.127, 18.873, 21.066], [17.637, 21.488, 21.066]]}, "structure_relaxed_by_DFT": {"cell_angstrom": [[3.774, -2.179, 0.0], [7.548, 13.073, 0.0], [0.0, 0.0, 26.566]], "elements": ["C", "C", "C", "C", "C", "C", "C", "C", "C", "C", "C", "C", "C", "C", "C", "C", "C", "C", "C", "C", "C", "C", "C", "C", "C", "C", "C", "C", "C", "C", "C", "C", "C", "C", "C", "C", "C", "C", "C", "C", "C", "C", "C", "C", "C", "C", "C", "C", "C", "C", "C", "C", "C", "C", "C", "C", "C", "C", "C", "C", "C", "C", "C", "C", "C", "C", "C", "C", "C", "C", "C", "C", "C", "C", "C", "C", "C", "C", "C", "C", "C", "C", "C", "C", "C", "C", "C", "C", "C", "C", "C", "C", "C", "C", "C", "C", "Pd", "Pd", "Pd", "Pd", "Pd", "Cu", "Cu", "Cu", "Cu", "Cu", "Pd", "Pd", "Pd", "Pd", "Pd", "Cu", "Cu", "Cu", "Cu", "Cu", "Pd", "Pd", "Pd", "Pd", "Pd", "Cu", "Cu", "Cu", "Cu", "Cu", "Pd", "Pd", "Pd", "Pd", "Pd", "Cu", "Cu", "Cu", "Cu", "Cu"], "positions_angstrom": [[3.088, 1.123, 5.502], [4.346, 3.302, 5.502], [5.604, 5.48, 5.502], [6.862, 7.659, 5.502], [8.12, 9.838, 5.502], [1.83, -1.056, 5.502], [1.926, 3.247, 6.195], [3.184, 5.425, 6.195], [4.442, 7.604, 6.195], [5.7, 9.783, 6.195], [6.958, 11.962, 6.195], [0.668, 1.068, 6.195], [1.863, 0.378, 5.5], [3.121, 2.557, 5.5], [4.379, 4.736, 5.5], [5.637, 6.915, 5.5], [6.895, 9.094, 5.5], [8.153, 11.272, 5.5], [4.274, 0.439, 6.2], [5.532, 2.618, 6.2], [6.79, 4.796, 6.2], [8.048, 6.975, 6.2], [9.306, 9.154, 6.2], [3.016, -1.74, 6.2], [1.195, 0.762, 7.734], [2.453, 2.941, 7.734], [3.711, 5.12, 7.734], [4.969, 7.299, 7.734], [6.227, 9.478, 7.734], [7.485, 11.657, 7.734], [3.811, 0.705, 7.754], [5.069, 2.884, 7.754], [6.327, 5.063, 7.754], [7.585, 7.242, 7.754], [8.843, 9.421, 7.754], [2.553, -1.474, 7.754], [0.0, 0.0, 8.259], [1.258, 2.179, 8.259], [2.516, 4.358, 8.259], [3.774, 6.537, 8.259], [5.032, 8.715, 8.259], [6.29, 10.894, 8.259], [2.516, 0.0, 8.259], [3.774, 2.179, 8.259], [5.032, 4.358, 8.259], [6.29, 6.537, 8.259], [7.548, 8.715, 8.259], [8.806, 10.894, 8.259], [-0.005, 0.004, 9.906], [1.256, 2.18, 9.909], [2.516, 4.357, 9.907], [3.775, 6.537, 9.907], [5.03, 8.717, 9.909], [6.284, 10.897, 9.906], [2.508, 0.006, 9.74], [3.768, 2.182, 9.739], [5.028, 4.36, 9.737], [6.285, 6.54, 9.739], [7.538, 8.72, 9.74], [8.794, 10.901, 9.737], [2.569, 1.424, 10.319], [3.832, 3.599, 10.313], [5.089, 5.777, 10.313], [6.342, 7.958, 10.319], [7.596, 10.138, 10.314], [1.308, -0.753, 10.315], [4.983, 1.479, 10.344], [6.244, 3.658, 10.338], [7.5, 5.84, 10.344], [8.753, 8.02, 10.343], [10.008, 10.2, 10.335], [3.721, -0.696, 10.343], [1.917, 1.787, 12.655], [3.179, 3.976, 12.61], [4.436, 6.153, 12.61], [5.701, 8.341, 12.655], [6.956, 10.525, 12.633], [0.653, -0.393, 12.634], [4.509, 1.756, 11.853], [5.766, 3.934, 11.846], [7.023, 6.112, 11.853], [8.279, 8.294, 11.85], [9.532, 10.475, 11.837], [3.247, -0.422, 11.85], [0.629, 1.092, 12.643], [1.894, 3.282, 12.656], [3.15, 5.444, 12.626], [4.395, 7.614, 12.656], [5.659, 9.804, 12.643], [6.917, 11.984, 12.593], [3.073, 1.131, 11.846], [4.337, 3.307, 11.834], [5.594, 5.485, 11.835], [6.847, 7.668, 11.846], [8.104, 9.848, 11.839], [1.813, -1.048, 11.84], [11.13, 9.556, 14.62], [12.586, 12.202, 14.674], [14.014, 14.829, 14.656], [15.554, 17.494, 14.656], [17.115, 20.044, 14.673], [9.982, 11.962, 14.89], [11.426, 14.599, 14.875], [12.916, 17.24, 14.867], [14.459, 19.851, 14.875], [16.02, 22.42, 14.89], [8.938, 10.821, 16.868], [10.451, 13.431, 16.87], [11.969, 16.045, 16.859], [13.478, 18.658, 16.859], [14.982, 21.279, 16.87], [11.589, 11.024, 16.779], [13.103, 13.647, 16.795], [14.617, 16.258, 16.774], [16.122, 18.875, 16.795], [17.636, 21.497, 16.778], [10.838, 9.725, 18.881], [12.347, 12.339, 18.881], [13.857, 14.954, 18.881], [15.366, 17.569, 18.881], [16.876, 20.183, 18.881], [9.705, 12.121, 18.881], [11.215, 14.736, 18.881], [12.724, 17.351, 18.881], [14.234, 19.965, 18.881], [15.744, 22.58, 18.881], [8.951, 10.814, 20.978], [10.46, 13.429, 20.978], [11.97, 16.044, 20.978], [13.479, 18.658, 20.978], [14.989, 21.273, 20.978], [11.592, 11.032, 20.979], [13.102, 13.647, 20.979], [14.612, 16.261, 20.979], [16.121, 18.876, 20.979], [17.631, 21.49, 20.979]]}, "notes_on_the_results": {"warnings": ["The film lies on a thinner slab than the surface energy is for, and wasn't tried on a thicker one."]}, "run_times": ["search of a film's placings with PET-MAD (136 atoms): 93 s on 16 vCPUs (AMD EPYC).", "r²SCAN+rVV10 relaxation of a slab, 5 runs (40 to 136 atoms): 78 to 342 s each on 16 vCPUs (AMD EPYC, Intel Xeon).", "r²SCAN+rVV10 levels of a slab (136 atoms): 126 s on 16 vCPUs (Intel Xeon)."]}